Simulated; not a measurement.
{"material": "SrGe on InP(001)", "family": "metallic compounds on III–V and II–VI semiconductors", "design": {"semiconductor": "InP", "face": "(001)", "contact": "SrGe"}, "name": "SrGe on InP(001)", "semiconductor": "InP", "semiconductor_face": "(001)", "contact": "SrGe", "contact_structure": "relaxed from COD 2311053", "contact_space_group": "Cmcm", "spin": "none, so any magnetic order is left out", "terminating_element": null, "segregated_element": null, "method": "Periodic cells of alternating semiconductor and contact, each with two interfaces and its own orientation of the contact, which takes the strain. The learned potential PET-MAD chose each cell's endings and arrangement. Our DFT code then relaxed all but the semiconductor's middle in r²SCAN (PAW, 480 eV). A barrier joins r²SCAN's Fermi level to the bulk's HSE06 band edges through the electrostatic potential in that middle, with spin–orbit coupling in the valence edge. It and the interface energy are means of the cell's two interfaces. The interface energy is against the bulk semiconductor and the strained contact, whose strain energy is the learned potential's, at the chemical potentials given, which are in the middle of any range that is left free, and against the pure element for any added atoms. That with no reservoir has each cell at the potentials that favour it least, of those that the two crystals allow. A relaxation has settled once its forces are under 0.12 eV/Å and the next step promises under 0.03 eV, or once they are under 0.35 eV/Å and two steps have gained under 0.03 eV.", "check_against_measurements": {"summary": "This method failed its comparison with measurements on such contacts. Against 47 published barriers of cleanly laid contacts on III–V crystals, nearly all pure metals and two on an antimony-covered face, it was 0.30 eV off (root mean square), and 0.19 eV too low on average. The difference between two contacts on one crystal was 0.22 eV off, which is worse than the 0.17 eV of predicting none, though the difference between two semiconductors under one metal did beat that. These compounds, the ordered alloys and interface energies are unchecked. So these values are this method's, and aren't known to be a real contact's.", "properties": {}}, "notes": ["every interface is clean and at 0 K; the search lets the outer 3 to 4 Å of each crystal mix, which for a reactive metal can take up most or all of the contact, as that may be only 11 Å thick", "the search is short and can miss the lowest arrangement, and the barriers have no image lowering or band bending", "the k-mesh is shifted to leave out the zone's centre, so states at a band's very edge aren't sampled; a negative barrier means that the Fermi level lies in the band, and its size is rough", "VASP supplied the band edges' small steps from the k-mesh to the true extrema, and the spin–orbit shift"], "caution": "Some of these results are doubtful; see the notes after them.", "electron_barrier_eV": 0.03, "hole_barrier_eV": 1.3, "hse06_band_gap_eV": 1.34, "interface_energy_J_per_m2": -0.37, "interface_energy_with_no_reservoir_J_per_m2": 0.36, "values_are": "means over the cells", "cells_without_a_result": 0, "barrier_standard_error_eV": 0.2, "barrier_standard_error_is": "from these cells' scatter", "chemical_potentials_against_the_elements_eV": {"In": -0.38, "P": -0.38, "Sr": -0.73, "Ge": -0.73}, "cells": [{"contact_face": "(110)", "contact_strains_percent": [1.2, -0.3], "area_angstrom2": 104.6, "formula": "Ge24In48P55Sr34", "electron_barrier_eV": -0.26, "hole_barrier_eV": 1.6, "interface_energy_J_per_m2": -0.3, "k_mesh": [4, 2, 1], "largest_force_eV_per_angstrom": 0.062, "relaxation_settled": true, "thickest_mixed_layer_angstrom": 3.9, "contact_atoms": 58, "contact_atoms_over_3.6_angstrom_from_the_semiconductors": 37, "structure_from_the_learned_potential": {"lattice_angstrom": [[8.349, 0.0, 0.0], [0.0, 12.523, 0.0], [-2.327, 3.206, 41.308]], "species": ["Ge", "Ge", "Ge", "Ge", "Ge", "Ge", "Ge", "Ge", "Sr", "Sr", "Sr", "Sr", "P", "P", "Sr", "Sr", "In", "Sr", "Sr", "Sr", "P", "P", "P", "P", "In", "In", "In", "In", "In", "Sr", "P", "P", "P", "P", "P", "P", "In", "In", "In", "In", "In", "In", "P", "P", "P", "P", "P", "P", "In", "In", "In", "In", "In", "In", "P", "P", "P", "P", "P", "P", "In", "In", "In", "In", "In", "In", "P", "P", "P", "P", "P", "P", "In", "In", "In", "In", "In", "In", "P", "P", "P", "P", "P", "P", "In", "In", "In", "In", "In", "In", "P", "P", "P", "P", "P", "P", "In", "In", "In", "In", "In", "In", "P", "P", "P", "P", "P", "P", "In", "In", "In", "In", "In", "In", "P", "P", "P", "P", "P", "P", "Sr", "Sr", "Sr", "Sr", "Sr", "Sr", "P", "Sr", "Sr", "Ge", "Ge", "Ge", "Ge", "Ge", "Ge", "Ge", "Ge", "Sr", "Sr", "Sr", "Sr", "Sr", "Sr", "Sr", "Sr", "Ge", "Ge", "Ge", "Ge", "Ge", "Ge", "Ge", "Ge", "Sr", "Sr", "Sr", "Sr", "Sr", "Sr", "Sr", "Sr"], "cartesian_positions_angstrom": [[2.294, 7.999, -16.798], [6.552, 8.001, -16.738], [6.512, 1.65, -16.628], [2.331, 1.687, -16.59], [4.41, 6.499, -16.205], [4.419, 0.157, -16.037], [0.242, 0.157, -16.031], [0.28, 6.476, -15.993], [4.384, 9.544, -15.018], [0.266, 9.54, -14.941], [4.49, 3.326, -14.827], [0.196, 3.332, -14.787], [4.385, 6.416, -13.877], [0.35, 6.422, -13.541], [2.252, 0.2, -13.294], [6.444, 0.248, -13.259], [6.506, 5.01, -12.804], [6.417, 8.208, -12.348], [2.492, 8.079, -12.151], [2.512, 4.609, -12.052], [4.276, 10.524, -12.042], [0.108, 10.52, -12.022], [4.209, 2.171, -11.943], [0.22, 2.312, -11.923], [6.358, 2.35, -10.459], [6.33, 10.647, -10.312], [4.974, 6.004, -10.295], [2.111, 10.587, -10.284], [2.16, 1.97, -10.222], [8.326, 6.09, -9.9], [6.275, 8.32, -9.093], [2.038, 8.3, -9.081], [2.083, 4.191, -8.921], [6.302, 0.19, -8.91], [6.221, 4.228, -8.75], [2.149, 12.513, -8.724], [4.279, 12.515, -7.328], [4.09, 4.166, -7.314], [4.133, 8.33, -7.53], [-0.019, 12.525, -7.381], [0.062, 4.083, -7.28], [0.016, 8.453, -7.441], [4.175, 2.072, -5.88], [4.17, 6.302, -5.94], [4.193, 10.379, -5.955], [-0.003, 2.032, -5.865], [0.008, 6.299, -5.972], [-0.012, 10.454, -5.916], [6.262, 10.436, -4.428], [6.262, 2.087, -4.428], [6.262, 6.262, -4.428], [2.087, 10.436, -4.428], [2.087, 2.087, -4.428], [2.087, 6.262, -4.428], [6.262, 0.0, -2.952], [6.262, 4.174, -2.952], [6.262, 8.349, -2.952], [2.087, 0.0, -2.952], [2.087, 4.174, -2.952], [2.087, 8.349, -2.952], [0.0, 8.349, -1.476], [0.0, 12.524, -1.476], [0.0, 4.174, -1.476], [4.174, 8.349, -1.476], [4.174, 12.524, -1.476], [4.174, 4.174, -1.476], [0.0, 10.436, 0.0], [0.0, 2.087, 0.0], [0.0, 6.262, 0.0], [4.174, 10.436, 0.0], [4.174, 2.087, 0.0], [4.174, 6.262, 0.0], [2.087, 6.262, 1.476], [2.087, 10.436, 1.476], [2.087, 2.087, 1.476], [6.262, 6.262, 1.476], [6.262, 10.436, 1.476], [6.262, 2.087, 1.476], [2.087, 8.349, 2.952], [2.087, 0.0, 2.952], [2.087, 4.174, 2.952], [6.262, 8.349, 2.952], [6.262, 0.0, 2.952], [6.262, 4.174, 2.952], [4.174, 4.174, 4.428], [4.174, 8.349, 4.428], [4.174, 12.524, 4.428], [0.0, 4.174, 4.428], [0.0, 8.349, 4.428], [0.0, 0.0, 4.428], [4.175, 6.27, 5.914], [4.175, 10.438, 5.92], [4.175, 2.072, 5.925], [0.0, 6.273, 5.908], [0.001, 10.44, 5.918], [0.001, 2.073, 5.905], [6.274, 2.066, 7.377], [6.264, 6.287, 7.373], [6.262, 10.437, 7.382], [2.073, 2.066, 7.378], [2.084, 6.287, 7.372], [2.087, 10.438, 7.382], [6.269, 4.171, 8.811], [2.08, 4.171, 8.812], [2.082, 8.372, 8.895], [6.264, 8.371, 8.896], [2.085, 12.508, 8.914], [6.262, 12.507, 8.912], [4.174, 4.191, 10.24], [8.348, 4.288, 10.254], [4.172, 8.395, 10.349], [8.347, 12.309, 10.362], [8.348, 8.328, 10.357], [4.174, 0.031, 10.374], [0.009, 2.098, 11.847], [4.174, 6.23, 11.847], [4.178, 2.228, 11.912], [8.348, 6.2, 11.928], [4.17, 10.46, 12.064], [8.345, 10.382, 12.114], [6.248, 7.991, 13.134], [2.107, 7.986, 13.138], [2.147, 0.358, 13.129], [6.211, 0.362, 13.131], [2.146, 4.324, 13.225], [6.2, 4.331, 13.235], [8.343, 2.448, 14.12], [4.184, 10.475, 14.987], [0.007, 10.436, 15.024], [4.185, 1.053, 15.768], [4.189, 7.479, 15.824], [0.011, 7.449, 15.824], [0.016, 1.002, 15.948], [2.119, 5.973, 16.229], [6.257, 5.973, 16.237], [6.247, 12.107, 16.492], [2.12, 12.108, 16.489], [6.269, 8.994, 17.829], [6.244, 2.896, 17.451], [2.101, 8.991, 17.826], [2.12, 2.9, 17.45], [4.184, 6.149, 18.86], [4.178, 12.502, 18.934], [0.01, 6.148, 18.852], [0.013, 12.493, 18.968], [4.182, 3.107, 20.116], [4.183, 9.268, 20.251], [0.009, 3.11, 20.115], [0.017, 9.269, 20.242], [6.268, 1.625, 20.761], [6.275, 7.773, 20.882], [2.096, 1.621, 20.767], [2.101, 7.76, 20.871], [6.265, 10.973, 22.044], [6.266, 4.678, 22.139], [2.1, 10.948, 22.097], [2.093, 4.676, 22.141], [4.198, 8.024, 23.346], [4.187, 1.806, 23.27], [0.003, 8.012, 23.33], [-0.003, 1.815, 23.264]]}, "structure_relaxed_in_r2scan": {"lattice_angstrom": [[8.349, 0.0, 0.0], [0.0, 12.523, 0.0], [-2.322, 3.24, 41.362]], "species": ["Ge", "Ge", "Ge", "Ge", "Ge", "Ge", "Ge", "Ge", "Sr", "Sr", "Sr", "Sr", "P", "P", "Sr", "Sr", "In", "Sr", "Sr", "Sr", "P", "P", "P", "P", "In", "In", "In", "In", "In", "Sr", "P", "P", "P", "P", "P", "P", "In", "In", "In", "In", "In", "In", "P", "P", "P", "P", "P", "P", "In", "In", "In", "In", "In", "In", "P", "P", "P", "P", "P", "P", "In", "In", "In", "In", "In", "In", "P", "P", "P", "P", "P", "P", "In", "In", "In", "In", "In", "In", "P", "P", "P", "P", "P", "P", "In", "In", "In", "In", "In", "In", "P", "P", "P", "P", "P", "P", "In", "In", "In", "In", "In", "In", "P", "P", "P", "P", "P", "P", "In", "In", "In", "In", "In", "In", "P", "P", "P", "P", "P", "P", "Sr", "Sr", "Sr", "Sr", "Sr", "Sr", "P", "Sr", "Sr", "Ge", "Ge", "Ge", "Ge", "Ge", "Ge", "Ge", "Ge", "Sr", "Sr", "Sr", "Sr", "Sr", "Sr", "Sr", "Sr", "Ge", "Ge", "Ge", "Ge", "Ge", "Ge", "Ge", "Ge", "Sr", "Sr", "Sr", "Sr", "Sr", "Sr", "Sr", "Sr"], "cartesian_positions_angstrom": [[2.294, 7.957, -16.832], [6.552, 7.958, -16.729], [6.505, 1.639, -16.672], [2.322, 1.674, -16.581], [4.401, 6.474, -16.176], [4.405, 0.119, -16.068], [0.239, 0.118, -16.056], [0.294, 6.45, -15.983], [4.361, 9.536, -15.035], [0.28, 9.538, -14.953], [4.505, 3.321, -14.858], [0.17, 3.327, -14.81], [4.332, 6.47, -13.839], [0.342, 6.46, -13.511], [2.26, 0.211, -13.297], [6.452, 0.224, -13.275], [6.488, 5.006, -12.898], [6.422, 8.215, -12.404], [2.47, 8.104, -12.11], [2.516, 4.605, -12.091], [4.268, 10.536, -12.014], [0.111, 10.522, -12.002], [4.227, 2.167, -11.925], [0.218, 2.32, -11.904], [6.369, 2.35, -10.461], [6.327, 10.642, -10.311], [5.01, 6.045, -10.366], [2.112, 10.615, -10.271], [2.175, 1.98, -10.219], [8.315, 6.088, -9.948], [6.266, 8.333, -9.056], [2.018, 8.314, -9.053], [2.091, 4.21, -8.932], [6.303, 0.195, -8.894], [6.24, 4.244, -8.753], [2.152, 12.533, -8.696], [4.288, 12.513, -7.32], [4.105, 4.172, -7.348], [4.125, 8.327, -7.547], [-0.019, 12.527, -7.379], [0.068, 4.082, -7.297], [0.0, 8.458, -7.44], [4.173, 2.086, -5.874], [4.17, 6.301, -5.928], [4.186, 10.374, -5.935], [-0.0, 2.04, -5.852], [0.006, 6.296, -5.952], [-0.011, 10.458, -5.893], [6.262, 10.436, -4.428], [6.262, 2.087, -4.428], [6.262, 6.262, -4.428], [2.087, 10.436, -4.428], [2.087, 2.087, -4.428], [2.087, 6.262, -4.428], [6.262, 0.0, -2.952], [6.262, 4.174, -2.952], [6.262, 8.349, -2.952], [2.087, 0.0, -2.952], [2.087, 4.174, -2.952], [2.087, 8.349, -2.952], [0.0, 8.349, -1.476], [0.0, 12.524, -1.476], [0.0, 4.174, -1.476], [4.174, 8.349, -1.476], [4.174, 12.524, -1.476], [4.174, 4.174, -1.476], [0.0, 10.436, 0.0], [0.0, 2.087, 0.0], [0.0, 6.262, 0.0], [4.174, 10.436, 0.0], [4.174, 2.087, 0.0], [4.174, 6.262, 0.0], [2.087, 6.262, 1.476], [2.087, 10.436, 1.476], [2.087, 2.087, 1.476], [6.262, 6.262, 1.476], [6.262, 10.436, 1.476], [6.262, 2.087, 1.476], [2.087, 8.349, 2.952], [2.087, 0.0, 2.952], [2.087, 4.174, 2.952], [6.262, 8.349, 2.952], [6.262, 0.0, 2.952], [6.262, 4.174, 2.952], [4.174, 4.174, 4.428], [4.174, 8.349, 4.428], [4.174, 12.524, 4.428], [0.0, 4.174, 4.428], [0.0, 8.349, 4.428], [0.0, 0.0, 4.428], [4.176, 6.27, 5.906], [4.176, 10.437, 5.912], [4.176, 2.075, 5.914], [0.001, 6.273, 5.902], [0.001, 10.439, 5.911], [0.001, 2.077, 5.898], [6.274, 2.066, 7.38], [6.264, 6.288, 7.379], [6.263, 10.436, 7.39], [2.077, 2.066, 7.381], [2.087, 6.288, 7.38], [2.089, 10.437, 7.39], [6.269, 4.173, 8.798], [2.086, 4.174, 8.799], [2.088, 8.368, 8.887], [6.267, 8.368, 8.888], [2.084, 12.511, 8.894], [6.271, 12.511, 8.894], [4.178, 4.192, 10.248], [8.351, 4.265, 10.254], [4.177, 8.399, 10.368], [8.352, 12.335, 10.374], [8.352, 8.328, 10.371], [4.178, 0.025, 10.368], [0.006, 2.099, 11.826], [4.179, 6.228, 11.844], [4.179, 2.211, 11.896], [8.352, 6.195, 11.914], [4.178, 10.466, 12.047], [8.353, 10.38, 12.095], [6.255, 7.962, 13.184], [2.104, 7.96, 13.186], [2.146, 0.35, 13.138], [6.213, 0.35, 13.137], [2.141, 4.296, 13.211], [6.214, 4.298, 13.216], [8.352, 2.41, 14.145], [4.182, 10.469, 14.979], [0.007, 10.42, 15.025], [4.183, 1.054, 15.737], [4.183, 7.508, 15.836], [0.007, 7.46, 15.816], [0.007, 0.969, 16.002], [2.115, 5.982, 16.193], [6.25, 5.982, 16.198], [6.251, 12.114, 16.508], [2.114, 12.115, 16.506], [6.272, 9.025, 17.843], [6.249, 2.917, 17.464], [2.094, 9.023, 17.84], [2.117, 2.917, 17.462], [4.183, 6.158, 18.872], [4.179, 12.485, 18.963], [0.01, 6.147, 18.862], [0.013, 12.45, 19.048], [4.182, 3.147, 20.131], [4.178, 9.304, 20.277], [0.008, 3.137, 20.125], [0.016, 9.293, 20.268], [6.264, 1.631, 20.753], [6.272, 7.788, 20.906], [2.102, 1.624, 20.763], [2.098, 7.772, 20.896], [6.259, 11.006, 22.074], [6.267, 4.71, 22.155], [2.108, 10.989, 22.129], [2.097, 4.707, 22.157], [4.198, 8.003, 23.413], [4.191, 1.803, 23.319], [0.003, 7.987, 23.397], [-0.004, 1.807, 23.301]]}}, {"contact_face": "(001)", "contact_strains_percent": [1.8, -6.6], "area_angstrom2": 52.3, "formula": "Ge10In24P27Sr16", "electron_barrier_eV": -0.07, "hole_barrier_eV": 1.4, "interface_energy_J_per_m2": -0.46, "rough_electron_barriers_at_the_semiconductors_upper_and_lower_faces_from_the_field_in_its_middle_eV": [-0.33, 0.2], "k_mesh": [6, 4, 1], "largest_force_eV_per_angstrom": 0.11, "relaxation_settled": true, "thickest_mixed_layer_angstrom": 4.6, "contact_atoms": 26, "contact_atoms_over_3.6_angstrom_from_the_semiconductors": 16, "structure_from_the_learned_potential": {"lattice_angstrom": [[4.174, 4.174, 0.0], [-8.349, 4.174, 0.0], [3.306, -1.536, 40.647]], "species": ["Ge", "Ge", "Sr", "Sr", "Sr", "Sr", "P", "P", "P", "In", "In", "In", "P", "P", "P", "In", "In", "In", "P", "P", "P", "In", "In", "In", "P", "P", "P", "In", "In", "In", "P", "P", "P", "In", "In", "In", "P", "P", "P", "In", "In", "In", "P", "P", "P", "In", "In", "In", "P", "P", "P", "Sr", "In", "In", "In", "P", "P", "Sr", "Sr", "Sr", "P", "Sr", "Ge", "Ge", "Sr", "Ge", "Ge", "Sr", "Sr", "Ge", "Ge", "Sr", "Sr", "Ge", "Ge", "Sr", "Sr"], "cartesian_positions_angstrom": [[-3.057, 4.527, -15.863], [1.34, 2.86, -15.723], [-0.117, 5.73, -15.665], [-6.235, 4.37, -13.253], [-2.132, 4.141, -12.928], [2.158, 4.124, -12.917], [-0.03, 6.262, -12.114], [-4.165, 6.279, -11.956], [0.022, 2.078, -11.917], [-2.095, 6.322, -10.376], [-6.236, 6.223, -10.284], [-2.067, 2.076, -10.304], [-2.092, 4.204, -8.909], [2.072, 4.166, -8.857], [-6.244, 4.155, -8.83], [-4.151, 4.176, -7.373], [4.168, 4.176, -7.374], [-0.021, 4.172, -7.387], [-4.173, 6.263, -5.908], [-0.002, 2.089, -5.912], [-4.171, 2.08, -5.913], [-2.087, 2.087, -4.428], [-2.087, 6.262, -4.428], [-6.262, 6.262, -4.428], [-2.087, 4.174, -2.952], [-6.262, 4.174, -2.952], [2.087, 4.174, -2.952], [4.174, 4.174, -1.476], [0.0, 4.174, -1.476], [-4.174, 4.174, -1.476], [0.0, 2.087, 0.0], [-4.174, 2.087, 0.0], [-4.174, 6.262, 0.0], [-2.087, 6.262, 1.476], [2.087, 2.087, 1.476], [-2.087, 2.087, 1.476], [-6.262, 4.174, 2.952], [2.087, 4.174, 2.952], [-2.087, 4.174, 2.952], [0.0, 4.174, 4.428], [-4.174, 4.174, 4.428], [0.0, 0.0, 4.428], [-4.172, 2.083, 5.946], [-4.218, 6.263, 5.916], [0.04, 2.088, 5.904], [2.077, 2.096, 7.44], [-2.013, 2.072, 7.352], [-2.152, 6.243, 7.356], [-6.266, 4.179, 8.966], [2.06, 4.171, 9.003], [-2.088, 4.154, 8.991], [0.013, 6.183, 9.989], [-4.238, 5.155, 10.373], [0.015, 2.865, 10.488], [-4.188, 7.962, 10.544], [-4.27, 3.63, 12.491], [3.972, 4.046, 13.104], [-2.438, 5.955, 13.284], [-6.261, 5.85, 13.606], [-1.931, 2.27, 13.772], [0.362, 4.188, 14.587], [3.243, 3.886, 16.19], [-3.886, 5.07, 16.364], [0.143, 2.813, 16.483], [-0.859, 6.125, 16.486], [0.824, 4.254, 18.532], [-3.313, 6.394, 18.567], [-2.248, 3.26, 18.535], [-6.316, 5.29, 18.461], [0.165, 2.866, 20.666], [-3.987, 5.018, 20.685], [3.234, 4.0, 20.631], [-0.918, 6.055, 20.7], [0.876, 4.231, 22.726], [-3.346, 6.483, 22.72], [-2.294, 3.326, 23.015], [-6.288, 5.239, 22.948]]}, "structure_relaxed_in_r2scan": {"lattice_angstrom": [[4.174, 4.174, 0.0], [-8.349, 4.174, 0.0], [3.339, -1.532, 40.624]], "species": ["Ge", "Ge", "Sr", "Sr", "Sr", "Sr", "P", "P", "P", "In", "In", "In", "P", "P", "P", "In", "In", "In", "P", "P", "P", "In", "In", "In", "P", "P", "P", "In", "In", "In", "P", "P", "P", "In", "In", "In", "P", "P", "P", "In", "In", "In", "P", "P", "P", "In", "In", "In", "P", "P", "P", "Sr", "In", "In", "In", "P", "P", "Sr", "Sr", "Sr", "P", "Sr", "Ge", "Ge", "Sr", "Ge", "Ge", "Sr", "Sr", "Ge", "Ge", "Sr", "Sr", "Ge", "Ge", "Sr", "Sr"], "cartesian_positions_angstrom": [[-3.078, 4.613, -15.799], [1.259, 2.806, -15.655], [-0.113, 5.731, -15.713], [-6.244, 4.372, -13.364], [-2.106, 4.138, -12.932], [2.182, 4.143, -12.972], [-0.014, 6.264, -12.075], [-4.167, 6.276, -11.936], [0.033, 2.076, -11.887], [-2.089, 6.341, -10.392], [-6.23, 6.216, -10.305], [-2.062, 2.067, -10.309], [-2.088, 4.209, -8.903], [2.076, 4.157, -8.845], [-6.242, 4.161, -8.814], [-4.143, 4.175, -7.384], [4.168, 4.174, -7.384], [-0.019, 4.172, -7.4], [-4.173, 6.261, -5.896], [-0.002, 2.09, -5.9], [-4.172, 2.083, -5.901], [-2.087, 2.087, -4.428], [-2.087, 6.262, -4.428], [-6.262, 6.262, -4.428], [-2.087, 4.174, -2.952], [-6.262, 4.174, -2.952], [2.087, 4.174, -2.952], [4.174, 4.174, -1.476], [0.0, 4.174, -1.476], [-4.174, 4.174, -1.476], [0.0, 2.087, 0.0], [-4.174, 2.087, 0.0], [-4.174, 6.262, 0.0], [-2.087, 6.262, 1.476], [2.087, 2.087, 1.476], [-2.087, 2.087, 1.476], [-6.262, 4.174, 2.952], [2.087, 4.174, 2.952], [-2.087, 4.174, 2.952], [0.0, 4.174, 4.428], [-4.174, 4.174, 4.428], [0.0, 0.0, 4.428], [-4.165, 2.082, 5.92], [-4.23, 6.266, 5.905], [0.032, 2.087, 5.894], [2.064, 2.094, 7.456], [-2.021, 2.06, 7.357], [-2.148, 6.248, 7.336], [-6.248, 4.17, 8.941], [2.04, 4.167, 8.981], [-2.094, 4.154, 8.932], [-0.021, 6.168, 9.985], [-4.199, 5.159, 10.344], [-0.004, 2.906, 10.506], [-4.184, 8.007, 10.524], [-4.255, 3.653, 12.455], [3.988, 4.042, 13.087], [-2.424, 5.964, 13.303], [-6.285, 5.891, 13.544], [-1.932, 2.28, 13.77], [0.37, 4.199, 14.596], [3.226, 3.897, 16.176], [-3.873, 5.08, 16.349], [0.108, 2.811, 16.505], [-0.839, 6.116, 16.51], [0.825, 4.226, 18.54], [-3.318, 6.368, 18.548], [-2.257, 3.226, 18.58], [-6.33, 5.264, 18.486], [0.172, 2.865, 20.653], [-3.995, 4.994, 20.668], [3.249, 3.984, 20.66], [-0.938, 6.052, 20.742], [0.874, 4.27, 22.718], [-3.343, 6.498, 22.75], [-2.309, 3.352, 23.037], [-6.285, 5.254, 22.961]]}}, {"contact_face": "(110)", "contact_strains_percent": [5.8, -4.6], "area_angstrom2": 104.6, "formula": "Ge24In48P53Sr34", "electron_barrier_eV": -0.17, "hole_barrier_eV": 1.51, "interface_energy_J_per_m2": -0.33, "rough_electron_barriers_at_the_semiconductors_upper_and_lower_faces_from_the_field_in_its_middle_eV": [-0.39, 0.05], "k_mesh": [4, 2, 1], "largest_force_eV_per_angstrom": 0.112, "relaxation_settled": true, "thickest_mixed_layer_angstrom": 2.8, "contact_atoms": 58, "contact_atoms_over_3.6_angstrom_from_the_semiconductors": 38, "structure_from_the_learned_potential": {"lattice_angstrom": [[4.174, 4.174, 0.0], [-12.523, 12.523, 0.0], [-3.215, 6.394, 41.505]], "species": ["Ge", "Ge", "Ge", "Ge", "Ge", "Ge", "Ge", "Ge", "Sr", "Sr", "Sr", "Sr", "Sr", "Sr", "Sr", "P", "P", "P", "P", "P", "In", "In", "Sr", "In", "In", "In", "Sr", "P", "P", "P", "P", "P", "P", "In", "In", "In", "In", "In", "In", "P", "P", "P", "P", "P", "P", "In", "In", "In", "In", "In", "In", "P", "P", "P", "P", "P", "P", "In", "In", "In", "In", "In", "In", "P", "P", "P", "P", "P", "P", "In", "In", "In", "In", "In", "In", "P", "P", "P", "P", "P", "P", "In", "In", "In", "In", "In", "In", "P", "P", "P", "P", "P", "P", "In", "In", "In", "In", "In", "In", "P", "P", "P", "P", "P", "P", "In", "In", "In", "In", "In", "In", "Sr", "Sr", "In", "P", "P", "P", "P", "P", "Sr", "Sr", "Sr", "P", "Sr", "Sr", "Sr", "Sr", "Ge", "Ge", "Ge", "Ge", "Ge", "Ge", "Ge", "Ge", "Sr", "Sr", "Sr", "Sr", "Sr", "Sr", "Sr", "Sr", "Ge", "Ge", "Ge", "Ge", "Ge", "Ge", "Ge", "Ge", "Sr", "Sr", "Sr", "Sr", "Sr", "Sr", "Sr", "Sr"], "cartesian_positions_angstrom": [[-6.924, 15.399, -16.511], [-3.856, 12.375, -16.424], [-4.725, 4.902, -16.072], [2.473, 6.031, -16.178], [3.022, 3.372, -15.868], [-0.111, 6.455, -15.689], [-6.34, 12.938, -15.816], [-3.313, 9.776, -15.667], [-5.423, 7.71, -14.486], [1.095, 1.039, -14.375], [-8.546, 11.088, -14.414], [-2.268, 4.281, -13.575], [-4.838, 11.654, -13.211], [-1.855, 8.359, -13.094], [1.61, 4.498, -13.202], [-6.851, 9.525, -12.629], [-9.4, 12.884, -12.194], [-0.413, 2.156, -12.056], [-0.169, 6.363, -11.841], [-4.246, 6.467, -11.83], [-4.911, 8.984, -11.056], [1.6, 1.718, -10.534], [-7.588, 14.917, -10.793], [-2.148, 6.222, -10.217], [-2.355, 10.309, -10.23], [1.873, 6.293, -10.273], [-8.129, 10.647, -10.155], [2.159, 4.007, -9.095], [-6.221, 12.683, -9.142], [-6.251, 8.307, -8.899], [-10.447, 12.492, -8.764], [-2.097, 4.137, -8.783], [-2.069, 8.274, -8.722], [-4.34, 12.534, -7.424], [-8.222, 12.684, -7.416], [0.022, 8.301, -7.279], [-4.217, 8.306, -7.329], [4.169, 4.172, -7.359], [0.107, 4.099, -7.465], [-8.332, 10.493, -5.976], [-8.354, 14.651, -5.861], [-4.175, 6.235, -5.863], [-4.184, 10.456, -5.935], [-0.012, 2.084, -5.912], [0.022, 6.164, -5.917], [-6.262, 6.262, -4.428], [-6.262, 10.436, -4.428], [2.087, 6.262, -4.428], [-2.087, 6.262, -4.428], [-6.262, 14.611, -4.428], [-10.436, 14.611, -4.428], [-6.262, 8.349, -2.952], [-6.262, 12.524, -2.952], [-2.087, 4.174, -2.952], [-2.087, 8.349, -2.952], [-10.436, 12.524, -2.952], [2.087, 4.174, -2.952], [0.0, 8.349, -1.476], [-4.174, 8.349, -1.476], [4.174, 4.174, -1.476], [0.0, 4.174, -1.476], [-4.174, 12.524, -1.476], [-8.349, 12.524, -1.476], [-4.174, 6.262, 0.0], [-4.174, 10.436, 0.0], [0.0, 2.087, 0.0], [0.0, 6.262, 0.0], [-8.349, 10.436, 0.0], [-8.349, 14.611, 0.0], [2.087, 6.262, 1.476], [-2.087, 6.262, 1.476], [-6.262, 14.611, 1.476], [-10.436, 14.611, 1.476], [-2.087, 10.436, 1.476], [-6.262, 10.436, 1.476], [-2.087, 4.174, 2.952], [-2.087, 8.349, 2.952], [-10.436, 12.524, 2.952], [2.087, 4.174, 2.952], [-6.262, 8.349, 2.952], [-6.262, 12.524, 2.952], [4.174, 4.174, 4.428], [0.0, 4.174, 4.428], [-4.174, 12.524, 4.428], [-8.349, 12.524, 4.428], [0.0, 8.349, 4.428], [-4.174, 8.349, 4.428], [-0.011, 2.094, 5.968], [0.068, 6.248, 5.911], [-8.42, 10.426, 5.947], [-8.44, 14.608, 5.922], [-4.132, 6.263, 5.88], [-4.116, 10.452, 5.885], [-6.399, 14.542, 7.403], [-10.473, 14.614, 7.467], [-2.022, 10.438, 7.359], [-6.228, 10.405, 7.269], [2.093, 6.288, 7.474], [-2.039, 6.212, 7.316], [-1.921, 8.309, 8.742], [-6.05, 8.38, 8.812], [-2.106, 4.246, 8.934], [-6.441, 12.375, 8.884], [-10.705, 12.491, 8.97], [2.02, 4.227, 9.06], [-8.35, 8.604, 10.014], [-8.622, 11.416, 10.085], [-3.847, 8.39, 10.323], [-4.178, 4.311, 10.432], [-0.132, 4.55, 10.496], [-0.267, 0.569, 10.744], [-9.862, 14.266, 11.235], [-6.115, 10.243, 11.734], [-2.916, 10.894, 11.793], [-0.219, 6.555, 12.055], [-4.453, 6.468, 12.088], [-0.097, 2.711, 12.266], [-8.446, 11.941, 12.612], [-8.34, 15.957, 12.911], [-6.296, 13.883, 13.073], [-1.996, 8.301, 13.602], [1.784, 5.019, 13.677], [-4.145, 10.615, 14.114], [-2.05, 4.639, 14.057], [1.405, 1.339, 14.703], [-5.502, 7.913, 14.93], [-8.117, 11.106, 15.358], [-0.052, 6.781, 16.109], [-3.345, 10.018, 16.319], [-6.232, 13.234, 16.504], [3.126, 3.697, 16.465], [-2.714, 7.244, 16.581], [0.459, 4.141, 16.614], [-8.841, 13.708, 17.006], [-5.749, 10.532, 17.198], [-7.875, 8.475, 18.426], [-10.962, 11.625, 18.358], [-1.62, 2.172, 18.036], [-4.734, 5.197, 17.996], [-7.177, 12.275, 19.543], [2.193, 2.842, 19.442], [-0.943, 5.941, 19.201], [-4.073, 9.037, 19.431], [-9.264, 10.162, 20.925], [0.116, 0.771, 20.758], [-3.027, 3.9, 20.587], [-6.151, 6.971, 20.744], [-4.549, 11.698, 21.443], [-7.697, 14.879, 21.422], [1.678, 5.499, 21.193], [-1.43, 8.554, 21.192], [-6.627, 9.624, 22.765], [-9.766, 12.783, 22.794], [-0.398, 3.42, 22.555], [-3.524, 6.502, 22.605], [-5.92, 13.417, 24.02], [3.386, 4.122, 23.823], [0.286, 7.202, 23.691], [-2.859, 10.285, 23.926]]}, "structure_relaxed_in_r2scan": {"lattice_angstrom": [[4.174, 4.174, 0.0], [-12.523, 12.523, 0.0], [-3.207, 6.413, 41.505]], "species": ["Ge", "Ge", "Ge", "Ge", "Ge", "Ge", "Ge", "Ge", "Sr", "Sr", "Sr", "Sr", "Sr", "Sr", "Sr", "P", "P", "P", "P", "P", "In", "In", "Sr", "In", "In", "In", "Sr", "P", "P", "P", "P", "P", "P", "In", "In", "In", "In", "In", "In", "P", "P", "P", "P", "P", "P", "In", "In", "In", "In", "In", "In", "P", "P", "P", "P", "P", "P", "In", "In", "In", "In", "In", "In", "P", "P", "P", "P", "P", "P", "In", "In", "In", "In", "In", "In", "P", "P", "P", "P", "P", "P", "In", "In", "In", "In", "In", "In", "P", "P", "P", "P", "P", "P", "In", "In", "In", "In", "In", "In", "P", "P", "P", "P", "P", "P", "In", "In", "In", "In", "In", "In", "Sr", "Sr", "In", "P", "P", "P", "P", "P", "Sr", "Sr", "Sr", "P", "Sr", "Sr", "Sr", "Sr", "Ge", "Ge", "Ge", "Ge", "Ge", "Ge", "Ge", "Ge", "Sr", "Sr", "Sr", "Sr", "Sr", "Sr", "Sr", "Sr", "Ge", "Ge", "Ge", "Ge", "Ge", "Ge", "Ge", "Ge", "Sr", "Sr", "Sr", "Sr", "Sr", "Sr", "Sr", "Sr"], "cartesian_positions_angstrom": [[-6.947, 15.412, -16.507], [-3.826, 12.356, -16.417], [-4.771, 4.943, -16.089], [2.497, 5.97, -16.215], [3.038, 3.376, -15.813], [-0.096, 6.439, -15.648], [-6.335, 12.976, -15.755], [-3.272, 9.78, -15.646], [-5.41, 7.729, -14.487], [1.128, 1.064, -14.357], [-8.515, 11.096, -14.442], [-2.271, 4.258, -13.621], [-4.782, 11.652, -13.243], [-1.82, 8.301, -13.158], [1.546, 4.571, -13.26], [-6.812, 9.556, -12.632], [-9.396, 12.85, -12.176], [-0.402, 2.143, -12.034], [-0.175, 6.364, -11.769], [-4.268, 6.482, -11.782], [-4.885, 9.024, -11.043], [1.622, 1.727, -10.515], [-7.541, 14.971, -10.993], [-2.168, 6.212, -10.201], [-2.314, 10.297, -10.222], [1.883, 6.282, -10.257], [-8.107, 10.653, -10.173], [2.154, 4.001, -9.064], [-6.237, 12.709, -9.128], [-6.266, 8.305, -8.891], [-10.466, 12.436, -8.789], [-2.104, 4.13, -8.76], [-2.085, 8.261, -8.692], [-4.345, 12.546, -7.434], [-8.246, 12.692, -7.44], [0.013, 8.298, -7.276], [-4.236, 8.312, -7.327], [4.171, 4.156, -7.371], [0.103, 4.098, -7.462], [-8.336, 10.501, -5.963], [-8.359, 14.644, -5.848], [-4.178, 6.237, -5.855], [-4.184, 10.465, -5.922], [-0.011, 2.076, -5.904], [0.018, 6.165, -5.899], [-6.262, 6.262, -4.428], [-6.262, 10.436, -4.428], [2.087, 6.262, -4.428], [-2.087, 6.262, -4.428], [-6.262, 14.611, -4.428], [-10.436, 14.611, -4.428], [-6.262, 8.349, -2.952], [-6.262, 12.524, -2.952], [-2.087, 4.174, -2.952], [-2.087, 8.349, -2.952], [-10.436, 12.524, -2.952], [2.087, 4.174, -2.952], [0.0, 8.349, -1.476], [-4.174, 8.349, -1.476], [4.174, 4.174, -1.476], [0.0, 4.174, -1.476], [-4.174, 12.524, -1.476], [-8.349, 12.524, -1.476], [-4.174, 6.262, 0.0], [-4.174, 10.436, 0.0], [0.0, 2.087, 0.0], [0.0, 6.262, 0.0], [-8.349, 10.436, 0.0], [-8.349, 14.611, 0.0], [2.087, 6.262, 1.476], [-2.087, 6.262, 1.476], [-6.262, 14.611, 1.476], [-10.436, 14.611, 1.476], [-2.087, 10.436, 1.476], [-6.262, 10.436, 1.476], [-2.087, 4.174, 2.952], [-2.087, 8.349, 2.952], [-10.436, 12.524, 2.952], [2.087, 4.174, 2.952], [-6.262, 8.349, 2.952], [-6.262, 12.524, 2.952], [4.174, 4.174, 4.428], [0.0, 4.174, 4.428], [-4.174, 12.524, 4.428], [-8.349, 12.524, 4.428], [0.0, 8.349, 4.428], [-4.174, 8.349, 4.428], [-0.012, 2.094, 5.956], [0.068, 6.248, 5.896], [-8.424, 10.424, 5.929], [-8.43, 14.609, 5.909], [-4.13, 6.264, 5.871], [-4.113, 10.449, 5.872], [-6.391, 14.555, 7.411], [-10.463, 14.613, 7.467], [-2.021, 10.438, 7.358], [-6.231, 10.402, 7.265], [2.093, 6.28, 7.477], [-2.033, 6.209, 7.318], [-1.901, 8.308, 8.724], [-6.059, 8.373, 8.794], [-2.11, 4.239, 8.924], [-6.442, 12.386, 8.85], [-10.699, 12.491, 8.962], [2.005, 4.221, 9.041], [-8.368, 8.587, 10.011], [-8.598, 11.421, 10.059], [-3.844, 8.388, 10.29], [-4.176, 4.337, 10.446], [-0.139, 4.553, 10.504], [-0.274, 0.556, 10.737], [-9.879, 14.248, 11.258], [-6.113, 10.179, 11.743], [-2.937, 10.823, 11.756], [-0.206, 6.562, 12.042], [-4.503, 6.491, 12.05], [-0.097, 2.705, 12.263], [-8.434, 11.892, 12.603], [-8.348, 15.959, 12.907], [-6.314, 13.867, 13.045], [-1.957, 8.286, 13.652], [1.784, 5.017, 13.696], [-4.126, 10.609, 14.107], [-1.999, 4.634, 14.129], [1.362, 1.329, 14.744], [-5.532, 7.922, 14.959], [-8.161, 11.118, 15.377], [-0.068, 6.767, 16.074], [-3.341, 9.981, 16.335], [-6.254, 13.247, 16.475], [3.116, 3.693, 16.408], [-2.749, 7.315, 16.62], [0.475, 4.161, 16.653], [-8.832, 13.725, 17.054], [-5.738, 10.536, 17.168], [-7.878, 8.477, 18.422], [-10.967, 11.634, 18.381], [-1.63, 2.171, 18.063], [-4.74, 5.208, 18.029], [-7.176, 12.276, 19.539], [2.172, 2.854, 19.419], [-0.956, 5.947, 19.192], [-4.088, 9.035, 19.46], [-9.276, 10.167, 20.918], [0.076, 0.767, 20.744], [-3.042, 3.879, 20.576], [-6.169, 6.959, 20.73], [-4.524, 11.745, 21.456], [-7.664, 14.922, 21.454], [1.699, 5.532, 21.225], [-1.41, 8.586, 21.223], [-6.624, 9.653, 22.823], [-9.742, 12.814, 22.79], [-0.381, 3.436, 22.598], [-3.506, 6.52, 22.62], [-5.906, 13.436, 24.008], [3.403, 4.149, 23.831], [0.294, 7.219, 23.7], [-2.842, 10.292, 23.899]]}}, {"contact_face": "(110)", "contact_strains_percent": [-4.6, -6.0], "area_angstrom2": 69.7, "formula": "Ge18In32P35Sr24", "electron_barrier_eV": 0.63, "hole_barrier_eV": 0.71, "interface_energy_J_per_m2": -0.41, "rough_electron_barriers_at_the_semiconductors_upper_and_lower_faces_from_the_field_in_its_middle_eV": [0.9, 0.35], "k_mesh": [4, 2, 1], "largest_force_eV_per_angstrom": 0.391, "relaxation_settled": false, "thickest_mixed_layer_angstrom": 4.1, "contact_atoms": 42, "contact_atoms_over_3.6_angstrom_from_the_semiconductors": 24, "structure_from_the_learned_potential": {"lattice_angstrom": [[4.174, 4.174, 0.0], [-8.349, 8.349, 0.0], [4.51, -1.218, 41.765]], "species": ["Ge", "Ge", "Ge", "Ge", "Ge", "Ge", "Sr", "Sr", "Sr", "In", "Sr", "P", "P", "P", "In", "Sr", "In", "Sr", "In", "P", "P", "P", "P", "In", "In", "In", "In", "P", "P", "P", "P", "In", "In", "In", "In", "P", "P", "P", "P", "In", "In", "In", "In", "P", "P", "P", "P", "In", "In", "In", "In", "P", "P", "P", "P", "In", "In", "In", "In", "P", "P", "P", "P", "In", "In", "In", "In", "P", "P", "P", "P", "Sr", "In", "In", "In", "In", "P", "P", "P", "P", "Sr", "Sr", "Sr", "Sr", "Sr", "Ge", "Ge", "Ge", "Ge", "Ge", "Ge", "Sr", "Sr", "Sr", "Sr", "Sr", "Sr", "Ge", "Ge", "Ge", "Ge", "Ge", "Ge", "Sr", "Sr", "Sr", "Sr", "Sr", "Sr"], "cartesian_positions_angstrom": [[-1.785, 2.236, -16.781], [-7.3, 7.828, -16.701], [-4.511, 5.113, -16.663], [2.784, 3.962, -16.202], [-0.047, 6.831, -16.142], [-2.716, 9.624, -15.986], [-2.022, 4.678, -14.682], [-4.848, 7.709, -14.552], [0.546, 1.858, -14.501], [1.288, 5.166, -14.125], [-0.874, 7.999, -12.957], [-1.728, 2.64, -12.562], [-5.87, 9.546, -12.416], [-3.357, 6.24, -12.256], [-5.233, 7.525, -11.112], [0.337, 2.2, -10.394], [1.093, 6.324, -10.435], [-4.207, 10.561, -10.058], [-1.778, 6.173, -10.154], [2.126, 4.271, -9.04], [-2.165, 8.454, -9.042], [-6.227, 8.429, -8.884], [-2.102, 4.044, -8.855], [4.118, 4.204, -7.291], [0.06, 4.228, -7.386], [-0.112, 8.377, -7.464], [-4.126, 8.23, -7.374], [0.026, 2.132, -5.912], [-0.008, 6.302, -5.932], [-4.177, 6.211, -5.888], [-4.186, 10.397, -5.936], [-2.087, 10.436, -4.428], [-6.262, 10.436, -4.428], [2.087, 6.262, -4.428], [-2.087, 6.262, -4.428], [-6.262, 8.349, -2.952], [2.087, 4.174, -2.952], [-2.087, 4.174, -2.952], [-2.087, 8.349, -2.952], [0.0, 8.349, -1.476], [-4.174, 8.349, -1.476], [4.174, 4.174, -1.476], [0.0, 4.174, -1.476], [-4.174, 6.262, 0.0], [-4.174, 10.436, 0.0], [0.0, 2.087, 0.0], [0.0, 6.262, 0.0], [2.087, 6.262, 1.476], [-2.087, 6.262, 1.476], [-2.087, 10.436, 1.476], [2.087, 2.087, 1.476], [-2.087, 4.174, 2.952], [-2.087, 8.349, 2.952], [-6.262, 8.349, 2.952], [2.087, 4.174, 2.952], [4.174, 4.174, 4.428], [0.0, 4.174, 4.428], [0.0, 8.349, 4.428], [-4.174, 8.349, 4.428], [0.007, 2.093, 5.889], [0.07, 6.268, 5.917], [-4.167, 6.235, 5.994], [-4.243, 10.441, 5.878], [-2.225, 10.302, 7.339], [2.05, 2.12, 7.392], [2.149, 6.251, 7.407], [-1.95, 6.288, 7.394], [-6.301, 8.333, 8.794], [2.186, 4.199, 8.911], [-1.964, 4.076, 8.95], [-2.242, 8.336, 9.045], [-4.086, 5.866, 9.717], [0.124, 4.286, 10.37], [0.109, 0.1, 10.407], [-4.482, 8.919, 10.459], [-2.579, 3.403, 11.833], [0.014, 2.171, 11.979], [-4.144, 10.727, 12.093], [-4.423, 7.055, 12.281], [-0.378, 5.804, 12.379], [-1.875, 8.7, 12.612], [2.294, 4.296, 13.192], [-6.063, 8.865, 13.921], [-3.039, 6.007, 14.514], [-0.603, 3.5, 14.669], [-1.119, 8.244, 15.902], [-3.953, 11.061, 15.906], [1.603, 5.512, 16.087], [1.979, 3.02, 16.42], [-3.577, 8.655, 16.421], [-0.775, 5.889, 16.727], [-5.605, 6.624, 17.772], [-0.023, 1.015, 17.833], [-2.848, 3.82, 17.982], [-4.802, 10.186, 19.127], [0.772, 4.606, 19.169], [-2.047, 7.443, 19.138], [-6.845, 8.146, 20.458], [-1.28, 2.567, 20.511], [-4.084, 5.374, 20.488], [-2.326, 9.906, 21.125], [3.256, 4.317, 21.128], [0.46, 7.118, 21.143], [-4.363, 7.843, 22.452], [1.195, 2.289, 22.47], [-1.584, 5.071, 22.49], [-3.58, 11.416, 23.721], [2.0, 5.903, 23.746], [-0.76, 8.637, 23.737]]}, "structure_relaxed_in_r2scan": {"lattice_angstrom": [[4.174, 4.174, 0.0], [-8.349, 8.349, 0.0], [4.422, -1.996, 41.854]], "species": ["Ge", "Ge", "Ge", "Ge", "Ge", "Ge", "Sr", "Sr", "Sr", "In", "Sr", "P", "P", "P", "In", "Sr", "In", "Sr", "In", "P", "P", "P", "P", "In", "In", "In", "In", "P", "P", "P", "P", "In", "In", "In", "In", "P", "P", "P", "P", "In", "In", "In", "In", "P", "P", "P", "P", "In", "In", "In", "In", "P", "P", "P", "P", "In", "In", "In", "In", "P", "P", "P", "P", "In", "In", "In", "In", "P", "P", "P", "P", "Sr", "In", "In", "In", "In", "P", "P", "P", "P", "Sr", "Sr", "Sr", "Sr", "Sr", "Ge", "Ge", "Ge", "Ge", "Ge", "Ge", "Sr", "Sr", "Sr", "Sr", "Sr", "Sr", "Ge", "Ge", "Ge", "Ge", "Ge", "Ge", "Sr", "Sr", "Sr", "Sr", "Sr", "Sr"], "cartesian_positions_angstrom": [[-1.912, 2.927, -16.802], [-7.379, 8.541, -16.74], [-4.59, 5.786, -16.754], [2.68, 4.662, -16.279], [-0.158, 7.506, -16.182], [-2.797, 10.344, -16.161], [-2.168, 5.3, -14.516], [-4.784, 8.319, -14.546], [0.468, 2.513, -14.473], [1.126, 5.837, -14.177], [-0.802, 8.67, -11.894], [-1.87, 3.083, -12.462], [-5.979, 10.056, -12.487], [-3.285, 6.934, -12.249], [-5.874, 7.701, -11.523], [0.293, 2.236, -10.371], [1.058, 6.234, -10.369], [-4.235, 10.416, -10.071], [-1.895, 6.149, -10.148], [2.127, 4.245, -9.013], [-2.092, 8.432, -8.951], [-6.277, 8.418, -8.934], [-2.14, 4.023, -8.837], [4.183, 4.222, -7.336], [0.062, 4.224, -7.383], [-0.09, 8.374, -7.383], [-4.177, 8.236, -7.416], [0.01, 2.132, -5.905], [-0.01, 6.283, -5.905], [-4.175, 6.243, -5.878], [-4.186, 10.409, -5.955], [-2.087, 10.436, -4.428], [-6.262, 10.436, -4.428], [2.087, 6.262, -4.428], [-2.087, 6.262, -4.428], [-6.262, 8.349, -2.952], [2.087, 4.174, -2.952], [-2.087, 4.174, -2.952], [-2.087, 8.349, -2.952], [0.0, 8.349, -1.476], [-4.174, 8.349, -1.476], [4.174, 4.174, -1.476], [0.0, 4.174, -1.476], [-4.174, 6.262, 0.0], [-4.174, 10.436, 0.0], [0.0, 2.087, 0.0], [0.0, 6.262, 0.0], [2.087, 6.262, 1.476], [-2.087, 6.262, 1.476], [-2.087, 10.436, 1.476], [2.087, 2.087, 1.476], [-2.087, 4.174, 2.952], [-2.087, 8.349, 2.952], [-6.262, 8.349, 2.952], [2.087, 4.174, 2.952], [4.174, 4.174, 4.428], [0.0, 4.174, 4.428], [0.0, 8.349, 4.428], [-4.174, 8.349, 4.428], [0.006, 2.079, 5.87], [-0.048, 6.275, 5.876], [-4.197, 6.254, 5.942], [-4.183, 10.436, 5.917], [-2.125, 10.239, 7.447], [2.064, 2.164, 7.377], [2.062, 6.176, 7.279], [-2.086, 6.341, 7.439], [-6.314, 8.33, 8.688], [2.069, 4.236, 8.947], [-2.066, 4.098, 8.613], [-2.107, 8.294, 9.172], [-3.617, 5.035, 10.759], [-0.197, 4.039, 10.224], [0.138, 0.079, 10.282], [-4.436, 8.603, 10.316], [-3.934, 2.869, 13.993], [-0.006, 2.099, 11.927], [-4.505, 10.671, 11.835], [-4.721, 7.079, 12.444], [-1.005, 5.682, 12.285], [-2.456, 9.05, 12.984], [2.002, 4.418, 12.618], [-6.352, 9.017, 13.803], [-3.298, 6.012, 14.631], [-0.786, 3.449, 14.443], [-1.368, 8.225, 16.067], [-4.128, 10.941, 15.863], [1.504, 5.368, 15.967], [1.81, 2.897, 16.437], [-3.819, 8.581, 16.525], [-0.914, 5.78, 16.722], [-5.822, 6.555, 17.849], [-0.196, 0.919, 17.777], [-2.996, 3.712, 17.93], [-5.006, 10.104, 19.131], [0.615, 4.496, 19.11], [-2.218, 7.326, 19.137], [-7.042, 8.056, 20.496], [-1.45, 2.473, 20.502], [-4.262, 5.279, 20.511], [-2.507, 9.815, 21.133], [3.077, 4.239, 21.142], [0.307, 7.033, 21.141], [-4.541, 7.765, 22.496], [1.023, 2.212, 22.502], [-1.741, 4.994, 22.498], [-3.775, 11.318, 23.8], [1.84, 5.805, 23.773], [-0.936, 8.554, 23.777]]}}], "notes_on_the_results": {"notes": ["in cells 1, 2, 3 and 4 the two interfaces together are rich in the semiconductor's anions, as the search could choose among a face's endings and add atoms; a real contact with fewer to draw on could have another barrier", "the relaxation of cell 4 stopped before it had settled, so those values aren't a fully relaxed interface's", "at electron barriers under 0.09 eV the Fermi level is inside r²SCAN's own conduction band, whose electrons may hold the barrier up", "in all of its cells the two crystals have mixed, so the interface isn't abrupt: the barrier there is that of the mixed layer found, and not of the contact's own crystal and face, and the interface energy includes the heat of that reaction, as far as this thin cell and short search let it go", "the search could add or remove atoms at the chemical potentials given, as if from a reservoir, and the interface energy includes what that gained; had the two crystals been their only source, with pure elements left over, the same cells would give 0.36 J/m², or less if those elements reacted in turn"]}, "run_times": ["structure search with the learned potential PET-MAD, 4 runs (77 to 161 atoms): 317 to 658 s each on 16 vCPUs (AMD EPYC, Intel Xeon).", "r²SCAN relaxation in our DFT code, 4 runs (77 to 161 atoms): 56 to 611 s each on 16 vCPUs (AMD EPYC, Intel Xeon).", "r²SCAN single point in our DFT code (161 atoms): 504 s on 60 vCPUs (AMD EPYC).", "r²SCAN single point in our DFT code, 2 runs (77 to 109 atoms): 87 to 92 s each on 16 vCPUs (AMD EPYC).", "r²SCAN single point in our DFT code (159 atoms): 350 s on 60 vCPUs (AMD EPYC)."]}